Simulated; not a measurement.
{"formula": "Cu4TeSe5", "space_group": "Pmmn", "property": "relaxed structure and formation energy", "method": {"name": "r²SCAN", "program": "dft", "known_error": "On compounds other than oxides and halides in our tests, it missed measured formation enthalpies by 0.06 eV per atom and volumes by 1.6% on average. Its competing phases and elements may have used any of our builds. Put on one zero, their energies agreed within 0.13 meV per atom in nine of ten, but about one magnetic run in fifty ended in another state."}, "notes": ["A learned potential took the relaxation's first steps, and DFT finished it. No distortion of lower symmetry was looked for, except any that an order of spins or orbitals brings, so the crystal may be unstable against one.", "The values with spin–orbit coupling rest on a further run, with no atom moved. All the others leave it out.", "The hull is built from a list of measured and predicted phases of these elements, in the same method. Most of those were relaxed by a learned potential and then loosely by DFT, which in a few left the potential's cell as it was.", "In our tests the cohesive energies of 22 transition metals missed by 0.4 eV per atom on average, and a compound carries its elements' errors in proportion.", "The states at the Fermi level are averaged over about 0.1 eV.", "A label such as Cu1 counts that element's sites, in the structure's order.", "The formation energy is relative to fcc Cu, trigonal Te and trigonal Se.", "Our list of phases has no other structure of this formula, so none was compared."], "values": {"formation_energy_eV_per_atom": -0.065, "energy_above_hull_meV_per_atom": 101, "cohesive_energy_eV_per_atom": 3.11, "band_gap_eV": 0.0, "states_at_fermi_level_per_eV_per_atom": 0.64, "unenhanced_sommerfeld_coefficient_mJ_per_K2_per_mol_of_atoms": 1.5, "density_g_per_cm3": 6.15, "volume_Å3_per_atom": 20.96, "magnetic_order": "none", "formation_energy_with_spin_orbit_eV_per_atom": -0.064, "band_gap_with_spin_orbit_eV": 0.0, "states_at_fermi_level_with_spin_orbit_per_eV_per_atom": 0.63, "dimensions_of_bonding": 3, "is_polar": false, "nearest_neighbours_Å": {"Cu–Se": 2.33, "Se–Se": 2.38, "Cu–Te": 2.52}, "neighbours": {"Cu1": "5 Se (1 at 2.45, 2 at 2.58 and 2 at 2.60 Å) and 1 Te at 2.63 Å [CuSe₅Te octahedron, angles 84 to 97°]", "Cu2": "5 Se (1 at 2.33, 2 at 2.44 and 2 at 3.29 Å) and 1 Te at 2.52 Å", "Te": "4 Cu (2 at 2.52 and 2 at 2.63 Å)", "Se1": "4 Cu (2 at 2.33 and 2 at 2.45 Å)", "Se2": "1 Se at 2.38 Å and 4 Cu (3 at 2.44 to 2.60 and 1 at 3.29 Å)"}, "shortest_distances_of_other_pairs_Å": {"Cu–Cu": 3.58}, "lowest_mixture_of_other_formulas": [{"formula": "CuSe", "space_group": "P-3m1", "share_of_atoms": 0.8, "formation_energy_eV_per_atom": -0.203, "structure_is_from": "our own calculations"}, {"formula": "Te2Se", "space_group": "C2", "share_of_atoms": 0.1, "formation_energy_eV_per_atom": -0.015, "structure_is_from": "our own calculations"}, {"formula": "TeSe2", "space_group": "C2", "share_of_atoms": 0.1, "formation_energy_eV_per_atom": -0.011, "structure_is_from": "the Materials Project"}], "energy_above_that_mixture_meV_per_atom": 101}, "structure": {"origin_choice": 2, "cell": {"a": 7.708, "b": 8.28, "c": 6.568}, "sites": [["Cu", "4e", 0.25, 0.508, 0.006], ["Cu", "4f", 0.5176, 0.25, 0.5512], ["Te", "2a", 0.25, 0.25, 0.7714], ["Se", "2b", 0.25, 0.75, 0.2214], ["Se", "8g", 0.0021, 0.6061, 0.7727]], "relaxed_in": "r²SCAN", "before_relaxation": {"source": "a calculated one from the Alexandria database", "space_group": "Pmmn", "origin_choice": 2, "cell": {"a": 7.811, "b": 8.253, "c": 6.626}, "sites": [["Cu", "4e", 0.25, 0.5074, 0.0072], ["Cu", "4f", 0.5174, 0.25, 0.5518], ["Te", "2a", 0.25, 0.25, 0.7721], ["Se", "2b", 0.25, 0.75, 0.2212], ["Se", "8g", 0.0022, 0.6029, 0.7723]]}}, "notes_on_the_results": {"notes": ["Through its 1 Te and 5 Se, each Cu shares edges with 6 Cu, and corners with 6 Cu (Cu–Se/Te–Cu 100 to 134°).", "No lower state came from starting with parallel or opposed spins."]}, "run_times": {"relaxation_and_ground_state": ["The learned potential PET-MAD, first guess at the structure, which DFT may not use (20 atoms): 11 s on 4 vCPUs (AMD EPYC).", "r²SCAN single point, 8 runs (20 atoms): from 25 s (24 k-points, spin-polarised) to 2.1 min (96 k-points, spin-polarised, light settings) on 4 vCPUs, summing to 7.7 min.", "r²SCAN single point, 3 runs (spin-polarised, light settings): from 20 s (20 atoms, 96 k-points) to 30 s (40 atoms, 48 k-points) on 16 vCPUs, summing to 75 s.", "r²SCAN relaxation (20 atoms, 96 k-points, 5 steps): 56 s on 4 vCPUs (AMD EPYC).", "r²SCAN single point with band energies (20 atoms, 120 k-points, bands at 120 k-points): 32 s on 16 vCPUs (AMD EPYC).", "r²SCAN single point with density of states (20 atoms, 54 k-points, 432-point k-mesh for the density of states): 20 s on 16 vCPUs (Intel Xeon).", "r²SCAN+SOC single point with density of states (20 atoms, 54 k-points, 432-point k-mesh for the density of states): 67 s on 16 vCPUs (AMD EPYC).", "Together these used 87 vCPU-minutes."]}}